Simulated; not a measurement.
{"formula": "Sc4Mg3Rh", "space_group": "P4/mmm", "property": "plasma frequency and Fermi velocity", "method": {"name": "r²SCAN", "program": "The DFT code and BoltzTraP2 26.3.1", "known_error": "In our tests on 28 metals, its plasma frequencies missed the measured ones by 13% in the median and were mostly too high, most of all in the magnets Fe and FeSn, at 1.7 and 2.6 times the measured."}, "notes": ["BoltzTraP2 interpolated the bands from 795 irreducible k-points. The sums over the Fermi surface are at 300 K, without spin–orbit coupling. The plasma frequency is Drude's, unscreened. All electrons are taken to have one mean free path λ, which isn't calculated. Correlations that make electrons heavier are left out.", "These are the figures of the magnetic order that is given, and can change much with that order."], "caution": "The crystal's structure or ground state is in some doubt; see the notes after the results.", "values": {"plasma_frequency_eV": 3.63, "rms_fermi_velocity_1e5_m_per_s": 3.7, "resistivity_times_mean_free_path_1e-16_ohm_m2": 15.1, "lowest_plasma_frequency_eV": 3.35, "highest_plasma_frequency_eV": 3.76, "resistivity_times_mean_free_path_along_best_axis_1e-16_ohm_m2": 14.7, "resistivity_times_mean_free_path_along_worst_axis_1e-16_ohm_m2": 16.0}, "structure": {"cell": {"a": 3.328, "c": 15.595}, "sites": [["Sc", "2g", 0, 0, 0.1339], ["Sc", "2g", 0, 0, 0.4025], ["Mg", "1c", 0.5, 0.5, 0], ["Mg", "2h", 0.5, 0.5, 0.265], ["Rh", "1d", 0.5, 0.5, 0.5]], "relaxed_in": "r²SCAN", "starting_structure": "a calculated one from the Alexandria database"}, "ground_state": {"method": "r²SCAN", "program": "dft", "energy_above_hull_meV_per_atom": 16, "magnetic_order": "antiferromagnetic", "kind_of_order_is_decided_in_this_method": false}, "notes_on_the_results": {"notes": ["The plasma frequency is 3.76 eV in the ab plane and 3.35 along c, with a root mean square of 3.63. On their own k-mesh, these sums have 0.79 states per eV and atom at the Fermi level.", "The resistivity times λ is 14.7 × 10⁻¹⁶ Ω m² in the ab plane and 16.0 along c, with a harmonic mean of 15.1.", "The remaining notes are on the crystal's structure and ground state.", "The magnetic order is undecided, since the lowest states are too close to rank with confidence. DFT often gives a metal weak moments that the real one lacks, so this one's may not be real."]}, "run_times": {"this_property": ["r²SCAN single point with band energies, 7 runs (8 atoms, 484 k-points, spin-polarised): from 19 s (bands at 56 k-points) to 58 s (bands at 795 k-points) on 16 vCPUs (AMD EPYC), summing to 4.0 min.", "BoltzTraP2, band interpolation and Boltzmann transport, 4 runs (8 atoms, 16 bands): from 6 s (56 irreducible k-points) to 14 s (795 irreducible k-points) on 4 vCPUs (AMD EPYC), summing to 35 s.", "Together these used 66 vCPU-minutes."]}}